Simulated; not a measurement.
{"formula": "ZrCoGe", "space_group": "P4/nmm", "property": "orbital make-up of the electronic states", "method": {"name": "r²SCAN, with Löwdin's projections of the states", "program": "our DFT code", "known_error": "In our tests on 61 crystals, our DFT code and VASP agreed within 0.05 eV on a centre and 1 point on a share nine times in ten, but another choice of orbitals often changes a share by 10 to 60% of itself, and typically moves a centre by 0.1 eV, or by 0.3 for an early metal's d and 0.7 for a metal's p."}, "notes": ["Our DFT code projects the states on free atoms' orbitals, made orthogonal by Löwdin's method, and our own script averages over energy, so counts and shares are approximate.", "A shell's centre is the mean energy of the middle 80% of its filled states, over all its element's atoms, and its marks are the means around their 10% and 90% points. Its count includes its share of the bonds, so a formally empty shell has one too.", "Energies are from the Fermi level, and states are counted down to −12 eV, or −17 for Zr 4d, Ge 4s and Ge 4p. A shell may have gaps between its marks, so its centre is a mean and needn't be a level. Weight in a distant band can pull a mark far out, and the centre too.", "Densities of states are of both spins, and are converged to about 5%, except beside narrow peaks and in dips. Those at the Fermi level are averaged over about 0.1 eV, so beside a steep edge they take in its tail.", "The rest of the states lies in shells that aren't named, such as most elements' outer s, or in no orbital, as between the atoms. Most metals' empty p shells aren't projected on, so their neighbours' counts and shares take in part of that weight.", "The remaining notes are on the crystal's structure and ground state.", "r²SCAN puts the magnetic metals Cr, Fe and Co too low in energy beside many of their compounds, so one that has been made can seem unstable, most of all where that element is among its competing phases.", "r²SCAN can give a metal moments that are too large, or that the real one lacks, and can choose the wrong order."], "caution": "The crystal's structure or ground state is in some doubt; see the notes after the results.", "structure": {"origin_choice": 2, "cell": {"a": 3.903, "c": 6.28}, "sites": [["Zr", "2c", 0.25, 0.25, 0.3071], ["Co", "2a", 0.75, 0.25, 0], ["Ge", "2c", 0.25, 0.25, 0.7704]], "relaxed_in": "r²SCAN", "starting_structure": "a calculated one from the Alexandria database"}, "values": {"filled_shells": {"Zr 4d": {"electrons_per_atom": 3.1, "centre_eV": -2.18, "lower_mark_eV": -6.2, "upper_mark_eV": -0.4}, "Co 3d": {"electrons_per_atom": 7.9, "centre_eV": -1.78, "lower_mark_eV": -3.6, "upper_mark_eV": -0.5}, "Ge 4s": {"electrons_per_atom": 1.3, "centre_eV": -9.32, "lower_mark_eV": -10.3, "upper_mark_eV": -6.4}, "Ge 4p": {"electrons_per_atom": 3.2, "centre_eV": -3.26, "lower_mark_eV": -5.1, "upper_mark_eV": -1.0}}, "states_at_the_fermi_level_per_eV_per_atom": 0.43, "mean_states_per_eV_per_atom_in_ranges_from_the_fermi_level": {"−1.5 to 0 eV": 1.2, "−0.3 to 0 eV": 0.69, "0 to 0.3 eV": 0.31, "0 to 1.5 eV": 0.39}, "shares_at_the_fermi_level_percent": {"Co 3d": 41, "Zr 4d": 35, "Ge 4p": 16, "Ge 4s": 1, "the rest": 7}, "states_at_the_fermi_level_per_eV_per_atom_of_its_element": {"Zr 4d": 0.45, "Co 3d": 0.53, "Ge 4s": 0.011, "Ge 4p": 0.21}}, "ground_state": {"method": "r²SCAN", "program": "our DFT code", "energy_above_hull_meV_per_atom": 24, "magnetic_order": "ferromagnetic"}, "notes_on_the_results": {"notes": ["Within 1.5 eV of the Fermi level the density of states, per eV and atom and averaged over about 0.1 eV, is highest (1.91) at −1.05 eV. It stays above half of that from −1.93 to −0.83 eV, which reaches beyond those 1.5 eV. Within 1.5 eV of the Fermi level it is lowest (0.28) at +0.25 eV.", "The remaining notes are on the crystal's structure and ground state.", "The crystal lies 24 meV per atom above another structure of this formula, one from the Materials Project in space group Pnma."]}, "run_times": {"this_property": ["Our DFT code, r²SCAN single point with density of states (6 atoms, 486 k-points, 3,179-point k-mesh for the density of states, spin-polarised): 18 s on 16 vCPUs (AMD EPYC)."]}}